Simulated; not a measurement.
{"formula": "La2MgWO6", "space_group": "P-1", "property": "relaxed structure and formation energy", "method": {"name": "r²SCAN+U (U = 3 eV on W)", "program": "dft", "known_error": "On oxides and halides with a U in our tests, it missed measured formation enthalpies by 0.03 eV per atom and volumes by 1% on average. Its competing phases and elements may have used any of our builds. Put on one zero, their energies agreed within 0.13 meV per atom in nine of ten, but about one magnetic run in fifty ended in another state."}, "notes": ["The values with spin–orbit coupling rest on a further run, with no atom moved and the spins started along c. All the others leave it out.", "The hull is built from a list of measured and predicted phases of these elements, in the same method. Most of those were relaxed by a learned potential and then loosely by DFT, which in a few left the potential's cell as it was.", "The energies of the metals with a U, and of O₂, F₂ and Cl₂, each have a shift that is fitted to measured formation enthalpies.", "A label such as O1 counts that element's sites, in the structure's order.", "The formation energy is relative to double hcp La, hcp Mg, W's fitted energy and O₂'s fitted energy.", "Its gap is called direct or indirect in the zone of the magnetic cell, which is twice as large as the crystal's primitive cell and folds its bands.", "The formation energy isn't corrected for spin–orbit coupling.", "The gap in r²SCAN+U may be too narrow, but a U on Mo or W can also open a gap in a crystal that is really a metal.", "The magnetic orders were compared without spin–orbit coupling, which is strong on W, and can change which is lowest.", "r²SCAN+U can choose the wrong magnetic order, or give one to a crystal that really has none."], "caution": "Some of these results are doubtful; see the notes after them.", "structure": {"cell": {"a": 5.553, "b": 5.602, "c": 5.624, "alpha": 61.64, "beta": 61.52, "gamma": 60.45}, "sites": [["La", "2i", 0.2486, 0.2612, 0.237], ["Mg", "1a", 0, 0, 0], ["W", "1h", 0.5, 0.5, 0.5], ["O", "2i", 0.19, 0.3081, 0.8019], ["O", "2i", 0.2507, 0.8393, 0.6523], ["O", "2i", 0.3184, 0.7055, 0.1858]], "relaxed_in": "r²SCAN+U (U = 3 eV on W)", "before_relaxation": {"source": "a calculated one from the Alexandria database", "space_group": "P-1", "cell": {"a": 5.665, "b": 5.683, "c": 5.704, "alpha": 60.83, "beta": 61.34, "gamma": 60.26}, "sites": [["La", "2i", 0.2473, 0.266, 0.2316], ["Mg", "1a", 0, 0, 0], ["W", "1h", 0.5, 0.5, 0.5], ["O", "2i", 0.1833, 0.312, 0.8092], ["O", "2i", 0.2491, 0.848, 0.6428], ["O", "2i", 0.3195, 0.6963, 0.1836]]}}, "values": {"formation_energy_eV_per_atom": -3.167, "energy_above_hull_meV_per_atom": 40, "band_gap_eV": 1.81, "gap_is_direct": false, "least_direct_gap_eV": 1.92, "density_g_per_cm3": 7.61, "volume_Å3_per_atom": 12.7, "magnetic_order": "antiferromagnetic", "kind_of_order_is_decided_in_this_method": true, "net_moment_μB_per_formula_unit": 0.0, "band_gap_with_spin_orbit_eV": 1.81, "dimensions_of_bonding": 3, "is_polar": false, "nearest_neighbours_Å": {"W–O": 2.02, "Mg–O": 2.04, "La–O": 2.41}, "neighbours": {"La": "12 O at 2.41 to 3.34 Å [distorted LaO₁₂ cuboctahedron]", "Mg": "6 O (2 at 2.04, 2 at 2.05 and 2 at 2.10 Å) [MgO₆ octahedron]", "W": "6 O (4 at 2.02 and 2 at 2.07 Å) [WO₆ octahedron, angles 83 to 97°]", "O1": "1 Mg at 2.04 Å, 1 W at 2.07 Å and 4 La (2 at 2.45 to 2.50 and 2 at 3.16 to 3.18 Å)", "O2": "1 W at 2.02 Å, 1 Mg at 2.10 Å and 3 La (1 at 2.41, 1 at 2.82 and 1 at 2.87 Å)", "O3": "1 W at 2.02 Å, 1 Mg at 2.05 Å and 3 La (1 at 2.46, 1 at 2.57 and 1 at 3.08 Å)"}, "shortest_distances_of_other_pairs_Å": {"La–Mg": 3.38, "La–W": 3.41, "La–La": 3.85, "Mg–W": 3.97}, "lowest_mixture_of_other_formulas": [{"formula": "La2WO6", "space_group": "P2_12_12_1", "share_of_atoms": 0.45, "formation_energy_eV_per_atom": -3.272, "structure_is_from": "the Materials Project"}, {"formula": "La6WO12", "space_group": "R-3", "share_of_atoms": 0.317, "formation_energy_eV_per_atom": -3.55, "structure_is_from": "the Materials Project"}, {"formula": "MgO", "space_group": "Fm-3m", "share_of_atoms": 0.2, "formation_energy_eV_per_atom": -3.047, "structure_is_from": "the Materials Project"}, {"formula": "W", "share_of_atoms": 0.033}], "energy_above_that_mixture_meV_per_atom": 40}, "notes_on_the_results": {"notes": ["DFT reaches this structure both by itself and after a learned potential has taken the relaxation's first steps. No distortion of lower symmetry was looked for, except any that an order of spins or orbitals brings, so the crystal may be unstable against one.", "Through its 12 O, La shares faces with 6 La, 4 Mg and 4 W, and corners with 12 La. Through its 6 O, Mg shares faces with 8 La, and corners with 6 W. Through its 6 O, W shares faces with 8 La, and corners with 6 Mg.", "Another structure of this formula, one from the Materials Project in space group R-3, lies 69 meV per atom above the crystal.", "The lowest calculated mixture of competing phases rests on the fitted energy of W, with which that metal's compounds are usually off by 0.1 eV for each of its atoms, and seldom by over 0.3. Alloys and other metal-rich compounds of W are left out in r²SCAN+U, and one of them might lower the mixture.", "Occupations of the d shells' natural orbitals, out of 1 for each spin, with U = 3 eV on W: W, majority 0.96, 0.95, 0.35, 0.32, 0.24 and minority 0.32, 0.31, 0.20, 0.17, 0.16.", "The electrons with a U may settle in several states, and this is the lowest that a search found in this cell."]}, "run_times": {"relaxation_and_ground_state": ["The learned potential PET-MAD, first guess at the structure, which DFT may not use (10 atoms): 11 s on 4 vCPUs (Intel Xeon).", "r²SCAN+U single point, 8 runs: from 9 s (10 atoms, 4×4×4 k-mesh, light settings) to 21 s (10 atoms, 4×4×4 k-mesh, spin-polarised) on 4 vCPUs (AMD EPYC), summing to 2.0 min.", "r²SCAN+U single point, 8 runs (20 atoms, spin-polarised): from 8 s (32 k-points, light settings) to 29 s (196 k-points) on 16 vCPUs (AMD EPYC), summing to 92 s.", "r²SCAN+U search for the lowest filling of the orbitals, 3 runs (spin-polarised, light settings): from 19 s (20 atoms, 12 k-points) to 64 s (10 atoms, 3×3×3 k-mesh) on 4 vCPUs (AMD EPYC), summing to 2.4 min.", "r²SCAN+U relaxation, 6 runs (10 atoms): from 13 s (7×7×7 k-mesh, 2 steps) to 42 s (80 k-points, spin-polarised, 14 steps) on 16 vCPUs (AMD EPYC), summing to 2.5 min.", "r²SCAN+U single point with band energies, 3 runs (20 atoms, spin-polarised): from 11 s (24 k-points, bands at 14 k-points) to 47 s (196 k-points, bands at 143 k-points) on 16 vCPUs (AMD EPYC), summing to 84 s.", "r²SCAN+U+SOC single point with band energies (20 atoms, 24 k-points, bands at 14 k-points): 34 s on 16 vCPUs (AMD EPYC).", "Together these used 1.9 vCPU-hours."]}}